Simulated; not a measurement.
{"formula": "Y3Mg2RhIr2In", "space_group": "Amm2", "property": "surface energy and work function", "of": {"face": "(0 3 1)", "terminations": ["MgIn, with RhIr2 at 0.90 Å beneath it as cut", "Mg, with 2 Y at 0.30 Å beneath it as cut"]}, "method": {"name": "r²SCAN on a slab", "program": "dft", "known_error": "In our r²SCAN tests, work functions were 0.2 eV too low on average and up to 0.7 (37 faces of 16 crystals), and five elements' mean surface energies within 21% of measurement; compounds' are untested."}, "notes": ["The surface stress is rough: in our test on one face of a metal, it went from 0.8 to 1.9 N/m with the mesh and the thickness.", "The cut breaks 11.8 Y–Mg (3.21 to 3.32 Å), 7.9 Y–In (3.19 to 3.29 Å), 7.9 Y–Ir (2.98 to 2.99 Å), 5.9 Mg–Ir (2.80 to 2.81 Å), 2.0 Ir–In (2.85 Å) and 2.0 Y–Rh (3.02 Å) bonds per nm², for the two new faces together.", "The slab's two sides differ, so its energy and stress are their means, and any pair of numbers is in the order of the terminations.", "The slab is bare and stoichiometric. A learned potential (PET-OMat) chose its cut and starting positions, from which r²SCAN relaxed it, with its middle held. A reconstruction may have been missed, and no other thickness was tried.", "The values leave out spin–orbit coupling."], "values": {"mean_surface_energy_J_per_m2": 1.23, "work_function_eV": [3.9, 2.98], "mean_tensile_surface_stress_averaged_over_directions_N_per_m": 1.9, "outer_atoms_move_out_from_slab_middle_A": [{"Mg": 0.06, "In": 0.0}, {"Mg": 0.1}]}, "structure": {"cell": {"a": 3.998, "b": 12.688, "c": 7.356}, "sites": [["Y", "2a", 0, 0, 0], ["Y", "4d", 0, 0.2049, 0.3776], ["Mg", "4e", 0.5, 0.1231, 0.7096], ["Rh", "2a", 0, 0, 0.5874], ["Ir", "4e", 0.5, 0.1683, 0.0824], ["In", "2b", 0.5, 0, 0.3387]], "relaxed_in": "r²SCAN", "starting_structure": "a calculated one from the Open Quantum Materials Database", "slab": {"atoms": 27, "thickness_A": 11.0, "surface_cell": {"a": 4.0, "b": 12.73, "gamma": 90.0}}}, "ground_state": {"method": "r²SCAN", "program": "dft", "energy_above_hull_meV_per_atom": 24, "magnetic_order": "none"}, "notes_on_the_results": {"notes": ["Another cut of this face gives 1.27 J/m², as the mean of its two sides."]}, "run_times": {"this_property": ["The learned potential PET-OMat, first guess at the structure, which DFT may not use (9 atoms): 11 s on 4 vCPUs (AMD EPYC).", "The learned potential PET-OMat, screening and relaxations of candidate slabs, 4 runs (at most 112 atoms): from 42 s (1 face) to 3.2 min (12 faces) on 16 vCPUs, summing to 5.4 min.", "r²SCAN relaxation in a fixed cell, 7 runs (cell with vacuum): from 18 s (18 atoms, 50 k-points, 4 steps) to 4.6 min (54 atoms, 20 k-points, 6 steps) on 16 vCPUs, summing to 8.7 min.", "r²SCAN single point, 12 runs: from 22 s (9 atoms, 1,232 k-points) to 4.6 min (54 atoms, 42 k-points, cell with vacuum) on 16 vCPUs, summing to 13 min.", "Together these used 7.3 vCPU-hours.", "These runs were for 7 cuts of its faces together."]}}